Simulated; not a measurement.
{"formula": "AuRu(PO4)2", "space_group": "P-1", "property": "magnetic ground state among collinear orders", "method": {"name": "r²SCAN", "program": "dft", "known_error": "On insulators without a U in our tests, it told rightly whether a magnet has a net moment or is an antiferromagnet in 124 of 135, missed measured ordered moments by 0.4 μB on average, and gave an order to 9 of 22 that really have none. Its competing phases and elements may have used any of our builds. Put on one zero, their energies agreed within 0.13 meV per atom in nine of ten, but about one magnetic run in fifty ended in another state."}, "notes": ["The moments are spins alone, and a site's is that within a sphere whose radius is about 0.4 of its atom's shortest bond. That holds only a third to three quarters of a 4d or 5d ion's spin.", "A label such as O1 counts that element's sites, in the structure's order.", "The values with spin–orbit coupling rest on a further run, with no atom moved and the spins started along c. All the others leave it out.", "The magnetic orders were compared without spin–orbit coupling, which is strong on Ru, and can change which is lowest."], "caution": "Some of these results are doubtful; see the notes after them.", "structure": {"cell": {"a": 4.694, "b": 4.998, "c": 7.328, "alpha": 81.32, "beta": 87, "gamma": 64.5}, "sites": [["Au", "1a", 0, 0, 0], ["Ru", "1b", 0, 0, 0.5], ["P", "2i", 0.3524, 0.3135, 0.712], ["O", "2i", 0.2253, 0.2243, 0.5542], ["O", "2i", 0.2278, 0.2586, 0.9016], ["O", "2i", 0.2771, 0.8756, 0.2825], ["O", "2i", 0.2886, 0.6448, 0.6674]], "relaxed_in": "r²SCAN", "starting_structure": "a calculated one from the Alexandria database"}, "values": {"magnetic_order": "antiferromagnetic", "kind_of_order_is_decided_in_this_method": true, "net_moment_μB_per_formula_unit": 0.0, "site_moments_μB": {"Au": [0.41, -0.41], "Ru": [1.14, -1.14], "O1": [0.08, -0.08], "O2": [0.04, -0.04], "O3": [0.11, -0.11], "O4": [0.04, -0.04]}, "with_spin_orbit": {"sizes_of_spin_moments_μB": {"Au": 0.39, "Ru": 1.13}}, "without_it_on_the_same_k_points": {"sizes_of_spin_moments_μB": {"Au": 0.41, "Ru": 1.15}}, "list_of_orders": [{"order": "the ground state's order (spins opposed in none of the Au–Ru pairs at 3.74 Å and half of the Au–Au pairs at 4.83 Å)", "energy_meV_per_magnetic_atom": -46}, {"order": "spins opposed in none of the Au–Ru pairs at 3.74 Å and all of the Au–Au pairs at 4.83 Å (0.3 μB on Au)", "energy_meV_per_magnetic_atom": -17.8}, {"order": "spins opposed in half of the Au–Ru pairs at 3.74 Å and half of the Au–Au pairs at 4.83 Å (0.2 μB on Au)", "energy_meV_per_magnetic_atom": -17.0}, {"order": "parallel spins (0.3 μB on Au)", "energy_meV_per_magnetic_atom": 0}]}, "ground_state": {"method": "r²SCAN", "program": "dft", "energy_above_hull_meV_per_atom": 60}, "notes_on_the_results": {"notes": ["By their coarse meshes of k-points, the list's energies can be several meV off.", "The crystal's relaxation began in space group C2/m with 12 atoms in the primitive cell, and didn't keep that symmetry.", "Spins are opposed in all of the Ru–Ru pairs at 4.69 Å and in none at 5.00 Å. The spins form alternating (100) layers, 4.2 Å apart.", "This is the lowest state found from 16 collinear starts. The list's distances and energies, per Ru, are from rougher runs with fewer k-points, on the structure relaxed from parallel spins. With the two compared states relaxed and with the full k-points, this state lies 108 meV per Ru below parallel spins. The list leaves out further states, from +11.6 up. In the list, the states at −46, −17.8 and 0 are metals.", "This order ends lower than in the list, after a relaxation that strains the crystal by up to 7.1% and shifts atoms by up to 0.40 Å.", "Without a U, the gap in r²SCAN of a compound with moments on an open d shell can be several times too narrow."]}}